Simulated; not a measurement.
{"formula": "NdGa2Al2", "space_group": "I4/mmm", "property": "shifts of the vibrations at Γ with pressure", "method": {"name": "harmonic modes at Γ, from force constants by perturbation theory in r²SCAN, in cells with 2% less and more volume, with the shape and atoms relaxed", "program": "Our DFT code, with our own scripts for the modes and their slopes", "known_error": "In our only test on a metal, Sb, the slope was nearly twice the measured one, while in 14 insulators without moments, half of 62 measured slopes, all under 10 cm⁻¹ per GPa, were met within 0.4."}, "notes": ["A Grüneisen parameter is −d ln ν/d ln V, and a slope is that times the frequency over the bulk modulus, both at zero pressure and 0 K.", "In our tests, two codes' Grüneisen parameters differed by up to 0.15 for lines above 170 cm⁻¹, and mostly by up to 0.4 for those from 90 to 150, and none under 90 was compared. For a line near 90 cm⁻¹ that pressure softens fast, they were −5.9 and −4.4.", "In our tests on 20 non-magnetic metals in r²SCAN, 1.5 times the k-points along each axis changed the highest line's Grüneisen parameter by 3% or less in 18, and by 10 and 14% in the other two.", "The k-points can move a metal's low modes far: in our tests a denser mesh raised one by half in one metal, and made a large imaginary one real in another.", "Our tests of these vibrations against measurement had no crystal with a partly filled 4f shell in the core.", "The remaining notes are on the crystal's structure and ground state.", "Nd is calculated as trivalent, with its 4f electrons held in the core, so their moment and levels are left out. Its PAW file is pslibrary's, regenerated with an added f projector that was set by agreement with VASP."], "caution": "Some of these results are doubtful; see the notes after them.", "structure": {"cell": {"a": 4.195, "c": 11.138}, "sites": [["Nd", "2a", 0, 0, 0], ["Ga", "4e", 0, 0, 0.3884], ["Al", "4d", 0, 0.5, 0.25]], "relaxed_in": "r²SCAN", "starting_structure": "a calculated one from the Materials Project"}, "values": {"highest_mode_slope_cm-1_per_GPa": 6.1, "highest_mode_gruneisen_parameter": 1.73, "least_gruneisen_parameter_of_modes_from_50_cm-1": 1.44, "modes": [{"frequency_cm-1": 91, "symmetry": "Eg", "allowed_in": "Raman", "gruneisen_parameter": 1.9, "slope_cm-1_per_GPa": 2.1, "kinetic_energy_and_motion": "Ga 82%, Al 18%"}, {"frequency_cm-1": 106, "symmetry": "A2u", "allowed_in": "infrared", "gruneisen_parameter": 2.2, "slope_cm-1_per_GPa": 2.9, "kinetic_energy_and_motion": "Nd 56%, Ga 41%"}, {"frequency_cm-1": 125, "symmetry": "Eu", "allowed_in": "infrared", "gruneisen_parameter": 2.4, "slope_cm-1_per_GPa": 3.6, "kinetic_energy_and_motion": "Nd 57%, Ga 24%, Al 20%"}, {"frequency_cm-1": 224, "symmetry": "A1g", "allowed_in": "Raman", "gruneisen_parameter": 1.77, "slope_cm-1_per_GPa": 4.8, "kinetic_energy_and_motion": "Ga 100%"}, {"frequency_cm-1": 231, "symmetry": "B1g", "allowed_in": "Raman", "gruneisen_parameter": 1.62, "slope_cm-1_per_GPa": 4.6, "kinetic_energy_and_motion": "Al 100%"}, {"frequency_cm-1": 235, "symmetry": "Eu", "allowed_in": "infrared", "gruneisen_parameter": 1.61, "slope_cm-1_per_GPa": 4.6, "kinetic_energy_and_motion": "Al 65%, Ga 35%"}, {"frequency_cm-1": 287, "symmetry": "A2u", "allowed_in": "infrared", "gruneisen_parameter": 1.44, "slope_cm-1_per_GPa": 5.0, "kinetic_energy_and_motion": "Al 80%, Ga 18%"}, {"frequency_cm-1": 289, "symmetry": "Eg", "allowed_in": "Raman", "gruneisen_parameter": 1.73, "slope_cm-1_per_GPa": 6.1, "kinetic_energy_and_motion": "Al 82%, Ga 18%"}], "bulk_modulus_GPa": 82, "percent_change_of_axes_for_1_percent_of_volume": {"a": 0.34, "c": 0.32}}, "ground_state": {"method": "r²SCAN", "program": "our DFT code", "energy_above_hull_meV_per_atom": 4, "magnetic_order_without_4f_moments": "none"}, "notes_on_the_results": {"notes": ["If it's really a metal, free electrons largely hide the infrared lines.", "A separate calculation of its harmonic spectrum, by frozen waves, found no imaginary mode at its own wavevectors."]}, "run_times": {"this_property": ["Our DFT code, r²SCAN relaxation in a fixed cell, 5 runs (5 atoms, 864 k-points): from 13 s (1 step) to 36 s (3 steps) on 4 vCPUs (Intel Xeon), summing to 2.3 min.", "Our DFT code, r²SCAN DFPT Γ-point phonons with their ground state, 3 runs (5 atoms, 864 k-points): 95 s to 2.1 min each on 16 vCPUs (Intel Xeon), summing to 5.4 min.", "Together these used 96 vCPU-minutes."]}}